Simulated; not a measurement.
{"formula": "Mg3Al2Si3O12", "space_group": "Ia-3d", "property": "the electronic and static permittivities, Born charges and optical vibrations at Γ", "method": {"name": "the dielectric response, starting from the crystal as relaxed in PBEsol", "program": "our DFT code", "run_in": "PBEsol", "as_run": ["Our DFT code calculated the response to a field and the vibrations at Γ by perturbation theory in PBEsol, for the relaxed crystal."], "by_quantity": ["birefringence: PBEsol, of the electrons alone, at long wavelengths; in size", "refractive index: PBEsol, of the electrons alone, at long wavelengths"], "in_general": "Perturbation theory gives the electronic permittivity and, except in most magnets, the Born charges. Where it can't take the ground state's functional, another stands in. Harmonic vibrations give the ions' part. Against measurements, r²SCAN's electronic permittivity was typically 5% off (HSE06's 2%), at worst 31% high or 66% low, and the top frequency 3%. Across 120 crystals, r²SCAN's static permittivity was typically 4% off below 20, and 21% above. Our DFT code gives the electrons' response and force constants. A repeat uses VASP. Our own scripts take slopes where runs give only forces or Berry phases, impose symmetry and sum rules, find the modes, and apply Gonze and Lee's formulas."}, "notes": ["Our DFT code calculated the response to a field and the vibrations at Γ by perturbation theory in PBEsol, for the relaxed crystal."], "values": {"electronic_permittivity": 3.13, "static_permittivity": 13.2, "refractive_index": 1.77, "birefringence": 0, "lowest_optical_vibration_at_Γ_in_cm⁻¹": 124, "highest_vibration_at_Γ_without_the_longitudinal_shift_in_cm⁻¹": 1038, "highest_vibration_at_Γ_with_the_longitudinal_shift_in_cm⁻¹": 1038}, "structure": {"cell": {"a": 11.467}, "sites": [["Mg", "24c", 0.125, 0, 0.25], ["Al", "16a", 0, 0, 0], ["Si", "24d", 0.375, 0, 0.25], ["O", "96h", 0.0326, 0.5513, 0.3468]], "relaxed_in": "PBEsol", "starting_structure": "a measured one from the Crystallography Open Database"}, "notes_on_the_results": {"notes": ["Electronic permittivity ε∞, with the ions held: 3.13. Well below the gap and above the vibrations, the mean gives a refractive index of 1.770.", "Born charges in e, as means over directions: Mg +2.27 (principal values +1.97, +2.42 and +2.42), Al +3.11 (principal values +2.72, +3.31 and +3.31), Si +3.06, O −1.85 (principal values −2.40, −1.60 and −1.55).", "Static permittivity, with the ions free and the cell held: 13.2. Of the 10.1 that the ions add to the mean, 3.04 comes from the vibration at 129 cm⁻¹ (kinetic energy 59% Mg, 22% O and 12% Al), 2.10 from that at 189 cm⁻¹ (79% Mg and 12% O) and 1.40 from that at 327 cm⁻¹ (48% O, 38% Mg and 12% Si). The polar vibrations' mean frequency, weighted by what each adds and taken over inverse squares, is 189 cm⁻¹.", "Optical vibrations at Γ, without the longitudinal shift, run from 124 to 1038 cm⁻¹, and number 237. The lowest one's kinetic energy is 78% Mg and 19% O, and the highest one's 62% O and 37% Si. With the field that a long polar wave brings, the polar vibrations reach 1027 cm⁻¹ at most, so the highest frequency is still the 1038 of one that isn't polar."]}, "run_times": {"this_calculation": ["Our DFT code, PBEsol DFPT Γ-point phonons, permittivity and Born charges with their ground state (80 atoms, 3×3×3 k-mesh, 3×3×3 k-mesh for the density and further k-points of its own for the field's response): 2.5 min on 16 vCPUs (AMD EPYC)."]}}